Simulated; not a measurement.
{"formula": "MgAg2Zn", "space_group": "Fm-3m", "property": "plasma frequency and Fermi velocity", "method": {"name": "r²SCAN", "program": "The DFT code and BoltzTraP2 26.3.1", "known_error": "In our tests on 28 metals, its plasma frequencies missed the measured ones by 13% in the median and were mostly too high, most of all in the magnets Fe and FeSn, at 1.7 and 2.6 times the measured."}, "notes": ["BoltzTraP2 interpolated the bands from 120 irreducible k-points. The sums over the Fermi surface are at 300 K, without spin–orbit coupling. The plasma frequency is Drude's, unscreened. All electrons are taken to have one mean free path λ, which isn't calculated. Correlations that make electrons heavier are left out."], "values": {"plasma_frequency_eV": 8.92, "rms_fermi_velocity_1e5_m_per_s": 14.1, "resistivity_times_mean_free_path_1e-16_ohm_m2": 8.82}, "structure": {"cell": {"a": 6.421}, "sites": [["Mg", "4a", 0, 0, 0], ["Ag", "8c", 0.25, 0.25, 0.25], ["Zn", "4b", 0.5, 0.5, 0.5]], "relaxed_in": "r²SCAN", "starting_structure": "a measured one from the Crystallography Open Database"}, "ground_state": {"method": "r²SCAN", "program": "dft", "energy_above_hull_meV_per_atom": 4, "magnetic_order": "none"}, "run_times": {"this_property": ["r²SCAN single point with band energies, 3 runs (4 atoms, 9×9×9 k-mesh): from 2 s (bands at 47 k-points) to 10 s (bands at 320 k-points) on 4 vCPUs (AMD EPYC), summing to 18 s.", "BoltzTraP2, band interpolation and Boltzmann transport, 2 runs (4 atoms, 3 bands): 9 s (120 irreducible k-points) and 10 s (47 irreducible k-points) on 4 vCPUs (AMD EPYC).", "Together these used 2.5 vCPU-minutes."]}}